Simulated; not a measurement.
{"formula": "C18H18O2", "space_group": "P-1", "property": "electric field gradients and quadrupole couplings", "method": {"name": "r²SCAN+rVV10", "program": "dft", "known_error": "In our tests on 74 crystals, 83 quadrupole couplings of various elements lay typically 10% from the measured ones, and within 25% four times in five, though small ones can be far off."}, "notes": ["The gradients are for atoms at rest. Vzz is the tensor's principal value of largest size. A coupling is the size of eQVzz/h, for the isotope's tabulated quadrupole moment Q (Stone, IAEA, INDC(NDS)-0833, 2021). A site's number counts its element's sites in the structure's order.", "Our tests had no ²H. Where water or a CH₃, NH₃ or NH₄ group turns, a measured coupling is an average, and can be far smaller.", "The remaining notes are on the crystal's structure and ground state.", "In a crystal of molecules, the gap in r²SCAN+rVV10 was typically 35 to 45% narrower than by G₀W₀ in our tests."], "caution": "Some of these results are doubtful; see the notes after them.", "structure": {"cell": {"a": 5.681, "b": 7.368, "c": 8.149, "alpha": 94.88, "beta": 104.74, "gamma": 94.34}, "sites": [["C", "2i", 0.0112, 0.2168, 0.2317], ["C", "2i", 0.0376, 0.7562, 0.4814], ["C", "2i", 0.053, 0.2988, 0.7061], ["C", "2i", 0.1033, 0.2766, 0.4042], ["C", "2i", 0.2212, 0.8768, 0.8283], ["C", "2i", 0.2722, 0.8476, 0.5438], ["C", "2i", 0.3065, 0.3968, 0.7752], ["C", "2i", 0.3641, 0.9083, 0.7159], ["C", "2i", 0.3765, 0.4437, 0.9675], ["H", "2i", 0.1171, 0.2446, 0.142], ["H", "2i", 0.2346, 0.5166, 1.0053], ["H", "2i", 0.2849, 0.3492, 0.449], ["H", "2i", 0.2894, 0.9222, 0.9634], ["H", "2i", 0.3154, 0.5211, 0.7108], ["H", "2i", 0.3793, 0.8704, 0.4536], ["H", "2i", 0.3828, 0.3162, 0.0277], ["H", "2i", 0.4388, 0.3126, 0.7368], ["H", "2i", 0.4533, 0.0203, 0.2385], ["O", "2i", 0.0767, 0.7363, 0.1995]], "relaxed_in": "r²SCAN+rVV10", "starting_structure": "a measured one from the Crystallography Open Database"}, "values": {"sites": {"C1": {"Vzz_1e21_V_per_m2": 3.2, "asymmetry": 0.03}, "C2": {"Vzz_1e21_V_per_m2": 2.49, "asymmetry": 0.33}, "C3": {"Vzz_1e21_V_per_m2": 5.1, "asymmetry": 0.17}, "C4": {"Vzz_1e21_V_per_m2": 3.2, "asymmetry": 0.15}, "C5": {"Vzz_1e21_V_per_m2": 3.36, "asymmetry": 0.13}, "C6": {"Vzz_1e21_V_per_m2": 3.4, "asymmetry": 0.04}, "C7": {"Vzz_1e21_V_per_m2": 0.37, "asymmetry": 0.37}, "C8": {"Vzz_1e21_V_per_m2": 2.98, "asymmetry": 0.11}, "C9": {"Vzz_1e21_V_per_m2": -0.69, "asymmetry": 0.85}, "H1": {"Vzz_1e21_V_per_m2": 2.89, "asymmetry": 0.05, "isotope": "2H", "quadrupole_coupling_size_MHz": 0.199, "highest_NQR_line_MHz": 0.152}, "H2": {"Vzz_1e21_V_per_m2": 2.66, "asymmetry": 0.02, "isotope": "2H", "quadrupole_coupling_size_MHz": 0.184, "highest_NQR_line_MHz": 0.139}, "H3": {"Vzz_1e21_V_per_m2": 2.88, "asymmetry": 0.06, "isotope": "2H", "quadrupole_coupling_size_MHz": 0.199, "highest_NQR_line_MHz": 0.152}, "H4": {"Vzz_1e21_V_per_m2": 2.91, "asymmetry": 0.05, "isotope": "2H", "quadrupole_coupling_size_MHz": 0.201, "highest_NQR_line_MHz": 0.153}, "H5": {"Vzz_1e21_V_per_m2": 2.69, "asymmetry": 0.04, "isotope": "2H", "quadrupole_coupling_size_MHz": 0.186, "highest_NQR_line_MHz": 0.141}, "H6": {"Vzz_1e21_V_per_m2": 2.9, "asymmetry": 0.03, "isotope": "2H", "quadrupole_coupling_size_MHz": 0.2, "highest_NQR_line_MHz": 0.152}, "H7": {"Vzz_1e21_V_per_m2": 2.76, "asymmetry": 0.02, "isotope": "2H", "quadrupole_coupling_size_MHz": 0.191, "highest_NQR_line_MHz": 0.144}, "H8": {"Vzz_1e21_V_per_m2": 2.68, "asymmetry": 0.04, "isotope": "2H", "quadrupole_coupling_size_MHz": 0.185, "highest_NQR_line_MHz": 0.14}, "H9": {"Vzz_1e21_V_per_m2": 2.8, "asymmetry": 0.07, "isotope": "2H", "quadrupole_coupling_size_MHz": 0.194, "highest_NQR_line_MHz": 0.149}, "O": {"Vzz_1e21_V_per_m2": -18.0, "asymmetry": 0.28, "Vzz_axis": "at 90° to its shortest bond (to C)", "isotope": "17O", "quadrupole_coupling_size_MHz": 11.1, "highest_NQR_line_MHz": 3.29}}}, "ground_state": {"method": "r²SCAN+rVV10", "program": "dft", "energy_above_hull_meV_per_atom": 152, "magnetic_order": "none"}, "notes_on_the_results": {"notes": ["By Löwdin's projections, O's p orbital along the axis of Vzz holds 1.85 electrons, and the two across it 1.44 each on average. These counts move charge from anions to cations, so they compare only between sites with like neighbours, and to about 0.03 electron. In our tests such counts followed large changes of a gradient, but not always those of about 10%.", "Where the asymmetry is near 1, Vzz's sign and axis say little.", "The remaining notes are on the crystal's structure and ground state.", "Its volume ends 6% smaller than in the measured structure from which it began. The calculation leaves out thermal and zero-point expansion."]}, "run_times": {"this_property": ["r²SCAN+rVV10 single point with electric field gradients (38 atoms, 140 k-points): 13 s on 16 vCPUs (AMD EPYC).", "r²SCAN+rVV10 single point (38 atoms, 140 k-points): 25 s on 16 vCPUs (AMD EPYC).", "Together these used 10 vCPU-minutes."]}}